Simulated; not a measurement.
{"formula": "SrCaCl2F2", "space_group": "P4/nmm", "property": "spin–orbit splittings at the band edges", "method": {"name": "r²SCAN with spin–orbit coupling", "program": "dft", "known_error": "In our tests on 11 semiconductors with no atom heavier than tellurium, r²SCAN's split-off energies were typically 5% under the measured ones (in Carrier and Wei, arXiv:cond-mat/0403409), while its gaps are usually too narrow, and its spin splittings have had only one test against measurement (Sakano et al., arXiv:1205.3005)."}, "notes": ["The bands, and so the gap, were made self-consistent with spin–orbit coupling, with no atom moved.", "The crystal has an inversion, which with time reversal keeps every level twofold, so no band's spins are split.", "The remaining notes are on the crystal's structure and ground state.", "The gap of a halide in r²SCAN is typically 25 to 35% too narrow, by our tests."], "values": {"r²SCAN_gap_without_the_coupling_eV": 6.09, "r²SCAN_gap_with_the_coupling_eV": 6.05, "valence_top_at": "Γ", "conduction_bottom_at": "Γ", "valence_spin_splitting_meV": 0, "valence_spin_splitting_coefficient_α_eV_Å": 0, "conduction_spin_splitting_meV": 0, "conduction_spin_splitting_coefficient_α_eV_Å": 0}, "structure": {"origin_choice": 2, "cell": {"a": 4.01, "c": 13.769}, "sites": [["Sr", "2c", 0.25, 0.25, 0.1571], ["Ca", "2c", 0.25, 0.25, 0.6453], ["Cl", "2c", 0.25, 0.25, 0.4317], ["Cl", "2c", 0.25, 0.25, 0.9243], ["F", "4f", 0.75, 0.25, 0.2613]], "relaxed_in": "r²SCAN", "starting_structure": "a calculated one, made by putting other elements into a structure from the Materials Project or the Crystallography Open Database and relaxing it with the learned potential PET-OMat"}, "ground_state": {"method": "r²SCAN", "program": "dft", "energy_above_hull_meV_per_atom": 11, "magnetic_order": "none"}, "notes_on_the_results": {"notes": ["Without the coupling, neither edge is a threefold level that lies clear of the other bands, so no split-off energy is given."]}, "run_times": {"this_property": ["r²SCAN+SOC single point with band energies (12 atoms, 50 k-points, with a search for the band edges over many further k-points): 8 s on 16 vCPUs (Intel Xeon)."]}}